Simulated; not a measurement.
{"formula": "Ti4VIn3", "space_group": "P4/mmm", "property": "Bader charges", "method": {"name": "r²SCAN, with Bader's analysis of the density", "program": "our DFT code", "known_error": "In our tests on over 100 crystals, our DFT code's and VASP's mean charges of an element differed by 0.01 e in the median, and by about 0.3 e at most, in perchlorates, where our DFT code's match a calculation with all the electrons."}, "notes": ["Sites are numbered by element in the order of the structure's list, and are given only where an element's atoms differ by 0.05 e or more.", "A range is over the atoms of one site, which the magnetic order or its distortion makes unlike.", "A Bader charge is not an oxidation state: in a salt it's usually smaller, and in an alloy it also counts how the atoms share the space.", "Our own script averages the atoms' charges, and gives any maximum of the density on a bond between two like atoms of a non-metal or metalloid to those atoms.", "Electrons between the atoms, as in an electride, count as an atom's unless the density has a maximum there.", "The remaining notes are on the crystal's structure and ground state.", "r²SCAN can give a metal moments that are too large, or that the real one lacks, and can choose the wrong order."], "caution": "The crystal's structure or ground state is in some doubt; see the notes after the results.", "structure": {"cell": {"a": 3.151, "c": 14.565}, "sites": [["Ti", "2g", 0, 0, 0.0979], ["Ti", "2g", 0, 0, 0.3648], ["V", "1c", 0.5, 0.5, 0], ["In", "1d", 0.5, 0.5, 0.5], ["In", "2h", 0.5, 0.5, 0.2317]], "relaxed_in": "r²SCAN", "starting_structure": "a calculated one from the Alexandria database"}, "values": {"mean_charges_e": {"Ti": 0.78, "V": -0.48, "In": -0.88}, "charges_of_unlike_sites_e": {"Ti1": 0.69, "Ti2": 0.88, "V": {"from": -0.51, "to": -0.46}}, "mean_basin_volumes_Å3": {"Ti": 13.6, "V": 16.3, "In": 24.6}}, "ground_state": {"method": "r²SCAN", "program": "our DFT code", "energy_above_hull_meV_per_atom": 35, "magnetic_order": "ferrimagnetic", "kind_of_order_is_decided_in_this_method": false}, "notes_on_the_results": {"notes": ["The remaining notes are on the crystal's structure and ground state.", "In its magnetic order, a distortion strains the crystal by up to 0.4%, which is averaged out in the structure that is given."]}, "run_times": {"this_property": ["Our DFT code, r²SCAN single point with Bader charges (32 atoms, 256 k-points, spin-polarised): 6.3 min on 16 vCPUs (AMD EPYC)."]}}